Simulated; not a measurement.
{"formula": "La6Pt2Se3S", "space_group": "C2/m", "property": "orbital make-up of the electronic states", "method": {"name": "r²SCAN+rVV10, with Löwdin's projections of the states", "program": "our DFT code", "known_error": "In our tests on 61 crystals, our DFT code and VASP agreed within 0.05 eV on a centre and 1 point on a share nine times in ten, but another choice of orbitals often changes a share by 10 to 60% of itself, and typically moves a centre by 0.1 eV, or by 0.3 for an early metal's d and 0.7 for a metal's p."}, "notes": ["Our DFT code projects the states on free atoms' orbitals, made orthogonal by Löwdin's method, and our own script averages over energy, so counts and shares are approximate.", "A shell's centre is the mean energy of the middle 80% of its filled states, over all its element's atoms, and its marks are the means around their 10% and 90% points. Its count includes its share of the bonds, so a formally empty shell has one too.", "Energies are from the Fermi level, and states are counted down to −12 eV, or −17 for La 5d, Se 4p and S 3p. A shell may have gaps between its marks, so its centre is a mean and needn't be a level. Weight in a distant band can pull a mark far out, and the centre too.", "Densities of states are of both spins, and are converged to about 5%, except beside narrow peaks and in dips. Those at the Fermi level are averaged over about 0.1 eV, so beside a steep edge they take in its tail.", "The rest of the states lies in shells that aren't named, such as most elements' outer s, or in no orbital, as between the atoms. Most metals' empty p shells aren't projected on, so their neighbours' counts and shares take in part of that weight.", "The d shell of La is wide enough to take in part of the neighbours' states, so its weight in the filled states and at the Fermi level can be too high.", "The f shell of La is empty in the free atom, so its count is mixed in from other states, and its weight in the filled states and at the Fermi level depends much on the projection.", "These states are calculated without spin–orbit coupling, which would split Pt 5d and Se 4p."], "values": {"filled_shells": {"La 5d": {"electrons_per_atom": 2.0, "centre_eV": -2.97, "lower_mark_eV": null, "upper_mark_eV": -0.2}, "La 4f": {"electrons_per_atom": 0.2, "centre_eV": -2.77, "lower_mark_eV": -4.3, "upper_mark_eV": -0.2}, "Pt 5d": {"electrons_per_atom": 8.9, "centre_eV": -3.74, "lower_mark_eV": -4.3, "upper_mark_eV": -3.3}, "Se 4p": {"electrons_per_atom": 4.5, "centre_eV": -4.04, "lower_mark_eV": -4.9, "upper_mark_eV": -3.1}, "S 3p": {"electrons_per_atom": 4.6, "centre_eV": -4.46, "lower_mark_eV": -5.1, "upper_mark_eV": -3.6}}, "states_at_the_fermi_level_per_eV_per_atom": 0.69, "mean_states_per_eV_per_atom_in_ranges_from_the_fermi_level": {"−1.5 to 0 eV": 0.33, "−0.3 to 0 eV": 0.69, "0 to 0.3 eV": 0.8, "0 to 1.5 eV": 0.9}, "shares_at_the_fermi_level_percent": {"La 5d": 71, "La 4f": 8, "Se 4p": 3, "Pt 5d": 3, "S 3p": 1, "the rest": 14}, "states_at_the_fermi_level_per_eV_per_atom_of_its_element": {"La 5d": 0.98, "La 4f": 0.11, "Pt 5d": 0.12, "Se 4p": 0.085, "S 3p": 0.06}}, "structure": {"cell": {"a": 19.1, "b": 4.178, "c": 8.671, "beta": 105.17}, "sites": [["La", "4i", 0.1662, 0, 0.6011], ["La", "4i", 0.1682, 0, 0.0717], ["La", "4i", 0.4986, 0, 0.2571], ["Pt", "4i", 0.3346, 0, 0.1665], ["Se", "2a", 0, 0, 0], ["Se", "4i", 0.3366, 0, 0.6622], ["S", "2c", 0, 0, 0.5]], "relaxed_in": "r²SCAN+rVV10", "starting_structure": "a calculated one from the Alexandria database"}, "ground_state": {"method": "r²SCAN+rVV10", "program": "our DFT code", "energy_above_hull_meV_per_atom": 48, "magnetic_order": "none"}, "notes_on_the_results": {"notes": ["Part of La 5d lies far down, among the s bands, which pull its lower mark down to −7.0 eV, so that isn't given as a value.", "Within 1.5 eV of the Fermi level the density of states, per eV and atom and averaged over about 0.1 eV, is highest (1.78) at the upper end of that range. Unaveraged, it is under 0.002, as in a gap or a very light band, from about −2.73 to −1.08 eV."]}, "run_times": {"this_property": ["Our DFT code, r²SCAN+rVV10 single point with density of states (12 atoms, 405 k-points, 2,048-point k-mesh for the density of states): 1.9 min on 16 vCPUs (AMD EPYC)."]}}